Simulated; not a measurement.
{"formula": "Cs2HgTe2", "space_group": "I4/mmm", "property": "orbital make-up of the electronic states", "method": {"name": "r²SCAN+rVV10, with Löwdin's projections of the states", "program": "our DFT code", "known_error": "In our tests on 61 crystals, our DFT code and VASP agreed within 0.05 eV on a centre and 1 point on a share nine times in ten, but another choice of orbitals often changes a share by 10 to 60% of itself, and typically moves a centre by 0.1 eV, or by 0.3 for an early metal's d and 0.7 for a metal's p."}, "notes": ["Our DFT code projects the states on free atoms' orbitals, made orthogonal by Löwdin's method, and our own script averages over energy, so counts and shares are approximate.", "A shell's centre is the mean energy of the middle 80% of its filled states, over all its element's atoms, and its marks are the means around their 10% and 90% points. Its count includes its share of the bonds, so a formally empty shell has one too.", "Energies are from the valence-band top, and states are counted down to −17 eV. A shell may have gaps between its marks, so its centre is a mean and needn't be a level. Weight in a distant band can pull a mark far out, and the centre too.", "The shares of the highest filled and the lowest empty state are means over any states that are degenerate with them. Those within 0.3 eV can differ, since a flatter band nearby can outweigh that state.", "The empty d shell of Cs isn't projected on, so the other atoms' shares take in part of that weight.", "These states are calculated without spin–orbit coupling, which would split Cs 5p, Hg 5d and Te 5p.", "The remaining notes are on the crystal's structure and ground state.", "The gap in r²SCAN+rVV10 is typically 20 to 30% too narrow, by our tests.", "With spin–orbit coupling a gap in r²SCAN+rVV10 is usually too narrow, so it needn't be nearer the real one than the gap without."], "caution": "Some of these results are doubtful; see the notes after them.", "structure": {"cell": {"a": 5.493, "c": 18.121}, "sites": [["Cs", "4e", 0, 0, 0.3516], ["Hg", "2a", 0, 0, 0], ["Te", "4e", 0, 0, 0.1437]], "relaxed_in": "r²SCAN+rVV10", "starting_structure": "a calculated one, made by putting other elements into a structure from the Materials Project or the Crystallography Open Database and relaxing it with the learned potential PET-OMat"}, "values": {"filled_shells": {"Cs 5p": {"electrons_per_atom": 6.0, "centre_eV": -8.32, "lower_mark_eV": -8.5, "upper_mark_eV": -8.2}, "Hg 5d": {"electrons_per_atom": 9.9, "centre_eV": -6.77, "lower_mark_eV": -7.2, "upper_mark_eV": -6.6}, "Te 5s": {"electrons_per_atom": 1.9, "centre_eV": -9.91, "lower_mark_eV": -10.7, "upper_mark_eV": -6.8}, "Te 5p": {"electrons_per_atom": 5.1, "centre_eV": -0.94, "lower_mark_eV": -3.1, "upper_mark_eV": -0.3}}, "shares_within_0.3_eV_of_the_valence_band_top_percent": {"Te 5p": 95, "Hg 5d": 2, "the rest": 3}, "shares_within_0.3_eV_of_the_conduction_band_bottom_percent": {"Te 5p": 31, "Te 5s": 11, "Hg 5d": 3, "the rest": 54}, "shares_of_the_highest_filled_state_percent": {"Te 5p": 96, "Hg 5d": 2, "the rest": 2}, "shares_of_the_lowest_empty_state_percent": {"Te 5p": 27, "Te 5s": 14, "Hg 5d": 3, "the rest": 56}}, "ground_state": {"method": "r²SCAN+rVV10", "program": "our DFT code", "energy_above_hull_meV_per_atom": 80, "magnetic_order": "none"}, "notes_on_the_results": {"notes": ["The highest energy at which Cs 5p holds most of the states is −8.04 eV, and the next band begins 1.10 eV above that.", "The rest of the states lies in shells that aren't named, such as most elements' outer s, or in no orbital, as between the atoms. At the conduction-band bottom it is so large that the named shells are a poor description. Most metals' empty p shells aren't projected on, so their neighbours' counts and shares take in part of that weight.", "The remaining notes are on the crystal's structure and ground state.", "The crystal lies 80 meV per atom above another structure of this formula, one from our own calculations in space group Ibam."]}, "run_times": {"this_property": ["Our DFT code, r²SCAN+rVV10 single point with density of states (5 atoms, 5×5×5 k-mesh, 11×11×11 k-mesh for the density of states): 15 s on 16 vCPUs (Intel Xeon)."]}}